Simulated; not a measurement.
{"material": "BaHf₀.₂₅Ti₀.₇₅O₃/BiScO₃ on GdScO₃(001)", "family": "junctions of perovskite oxides", "design": {"substrate": "GdScO3", "face": "001", "first": "BaHf0.25Ti0.75O3", "second": "BiScO3"}, "junction": "BaHf₀.₂₅Ti₀.₇₅O₃/BiScO₃ on GdScO₃(001)", "structure": "perovskite", "substrate": "GdScO₃", "face": "(001)", "method": {"program": "dft", "version": "0.2.0 for most permittivities and relaxations of superlattices", "settings": "PAW at 520 eV. Each layer is relaxed in r²SCAN as a strained bulk crystal. Its band edges are those of a dielectric-dependent hybrid, which is PBE0 with its share of exact exchange set once to the inverse of the layer's electronic permittivity in r²SCAN. r²SCAN adds the shifts from a finer k-mesh and from spin–orbit coupling. The potentials at the atoms of an r²SCAN superlattice line up the two layers, whose middles are held while the interfaces relax, and the barriers are the mean of its two interfaces'."}, "check_against_measurements": {"summary": "The barrier for holes was compared with five measured junctions (Schafranek et al., 2011; Treske et al., 2015; Baniecki et al., 2017; Kim et al., 2019; Hoffmann et al., 2026), which are too few for a verdict. Two of the five are photoemission values that their authors think 0.3 and 0.4 eV too small, and two more junctions were left out since laboratories disagree. Its mean error was 0.58 eV in a value, more than the measured values' mean size of 0.34 eV, and 0.43 eV in a change between two junctions, which beats predicting no change (0.73 eV) only through one of the five. Two barriers calculated as 1.1 eV were measured as 0.16 and 0.30 eV, and one calculated as −0.54 eV as 0.15 eV. HSE06, which hadn't been chosen beforehand, did better on the same five, with 0.37 eV in a value and 0.16 eV in a change. The barrier for electrons did worse than predicting no change, with a mean error of 1.2 eV on six junctions, whose values were derived from valence offsets and gaps, or from tunnelling fits that their authors call underestimates (Kim et al., 2017 and 2019; Cho et al., 2021). Alloys and the gaps are unchecked.", "properties": {"barrier for holes": {"bar": "missed, with too few cases, an error in a change of 0.43 eV, against a bar of 0.35 and 0.73 for predicting no change, and an error in a value of 0.58 eV, against a bar of 0.17", "least_change_taken_as_resolved": "0.75 eV"}}, "failed": {"barrier for electrons": "an error in a change of 0.83 eV, against a bar of 0.13 and 0.27 for predicting no change"}}, "warnings": "An alloy is one small ordered cell, the interfaces are undoped, and the atoms don't vibrate. Whether a layer could be grown, or would relax its strain, separate or take another structure, is untested. Each bulk layer keeps a centre of inversion, so a ferroelectric is calculated unpolarised. The superlattice's free planes can polarise. In five junctions with a titanate, barring their moves in the plane changed the r²SCAN line-up by up to 0.05 eV. Relaxed in the DFT code's r²SCAN, eleven alloys' lattice constants lay from 0.1% below to 0.8% above the interpolated ones, so an alloy's strains can be out by that much. Two B cations in equal amounts are in rock-salt order, whose gap may be far from a random alloy's. The layers share an AO plane at one interface and a BO₂ plane at the other, and the barriers are the mean of the two. Those planes leave no charge even where the cations' valences differ, so any electron gas is left out.", "definitions": "The barrier for electrons is the second layer's conduction edge less the first's, and that for holes is the first's valence edge less the second's. Of the four methods, the last is the result, and the only one that the check against measurements speaks of. The substrate only sets the lattice in the plane. Strain is positive under tension, against a lattice that in an alloy is interpolated linearly between calculated ones.", "barriers_from_the_first_layer_into_the_second_eV": {"r²SCAN": {"electrons": 1.744, "holes": -0.715}, "HSE06": {"electrons": 1.598, "holes": -0.992}, "dielectric-dependent hybrid": {"electrons": 1.56, "holes": -0.977}, "that hybrid with spin–orbit coupling": {"electrons": 1.04, "holes": -0.946}}, "calculated_alignment": "staggered (type II)", "layers": [{"material": "BaHf₀.₂₅Ti₀.₇₅O₃", "is_an_ordered_model_of_an_alloy": true, "strains_along_the_cell_vectors_in_the_plane_percent": [-1.96, -1.96], "principal_strains_in_the_plane_percent": [-1.96, -1.96], "strain_along_the_growth_percent": 1.42, "mean_bonds_A": {"Hf–O": 2.064, "Ti–O": 1.983}, "mean_B_O_B_angles_degrees": {"in the plane": 180.0, "across the plane": 180.0}, "electronic_permittivity_r2scan": 5.49, "share_of_exact_exchange": 0.182, "orbitals_of_the_edges_r2scan": {"valence": {"O 2p": 1.0}, "conduction": {"Ti 3d": 0.998}}, "gap_eV": {"r²SCAN": 2.283, "HSE06": 3.355, "dielectric-dependent hybrid": 3.48, "that hybrid with spin–orbit coupling": 3.479}, "structure_before_relaxing_A": {"symbols": ["O", "O", "O", "O", "O", "O", "O", "O", "O", "O", "O", "O", "Hf", "Ti", "Ti", "Ti", "Ba", "Ba", "Ba", "Ba"], "cell": [[5.601, 0.0, 0.0], [0.0, 5.601, 0.0], [0.0, 0.0, 8.176559]], "positions": [[1.260225, 1.540275, -0.204399], [4.060725, 1.260225, 0.204399], [1.540275, 4.340775, -0.204399], [4.340775, 4.060725, 0.204399], [0.280071, 0.0, 2.04414], [2.520429, 2.8005, 2.04414], [1.260225, 1.540275, 4.292678], [4.060725, 1.260225, 3.88388], [1.540275, 4.340775, 4.292678], [4.340775, 4.060725, 3.88388], [-0.280071, 0.0, 6.132419], [3.080571, 2.8005, 6.132419], [0.0, 0.0, 0.0], [2.8005, 2.8005, 0.0], [0.0, 0.0, 4.088279], [2.8005, 2.8005, 4.088279], [2.8005, 0.0, 2.04414], [0.0, 2.8005, 2.04414], [2.8005, 0.0, 6.132419], [0.0, 2.8005, 6.132419]]}, "structure_after_relaxing_A": {"symbols": ["O", "O", "O", "O", "O", "O", "O", "O", "O", "O", "O", "O", "Hf", "Ti", "Ti", "Ti", "Ba", "Ba", "Ba", "Ba"], "cell": [[5.601, 0.0, 0.0], [-0.0, 5.601, 0.0], [2e-06, -1e-06, 8.19457]], "positions": [[1.442925, 1.443002, 8.194563], [4.157987, 1.442912, -5e-06], [1.443015, 4.158087, 8.194575], [4.158077, 4.157997, 7e-06], [-4e-06, 1e-06, 2.10921], [2.800499, 2.800503, 2.084252], [1.399014, 1.39902, 4.097296], [4.201993, 1.399025, 4.097288], [1.399009, 4.201974, 4.097282], [4.201989, 4.201979, 4.097274], [5.601006, -2e-06, 6.08536], [2.800503, 2.800497, 6.110319], [0.0, -0.0, -0.0], [2.8005, 2.8005, -0.0], [1e-06, -0.0, 4.097285], [2.800501, 2.8005, 4.097285], [2.800494, 1e-05, 2.090111], [1e-06, 2.800498, 2.090089], [2.800508, -1.1e-05, 6.104459], [2e-06, 2.800501, 6.104481]]}}, {"material": "BiScO₃", "is_an_ordered_model_of_an_alloy": false, "strains_along_the_cell_vectors_in_the_plane_percent": [-1.69, -1.69], "principal_strains_in_the_plane_percent": [-1.69, -1.69], "strain_along_the_growth_percent": 1.4, "mean_bonds_A": {"Sc–O": 2.106}, "mean_B_O_B_angles_degrees": {"in the plane": 143.1, "across the plane": 144.8}, "electronic_permittivity_r2scan": 6.05, "share_of_exact_exchange": 0.165, "orbitals_of_the_edges_r2scan": {"valence": {"O 2p": 0.761, "Sc 3d": 0.027, "Bi 6s": 0.192, "Bi 6p": 0.011}, "conduction": {"O 2s": 0.13, "O 2p": 0.11, "Sc 3s": 0.006, "Sc 4s": 0.012, "Sc 3d": 0.233, "Bi 6p": 0.508}}, "gap_eV": {"r²SCAN": 3.311, "HSE06": 3.962, "dielectric-dependent hybrid": 4.062, "that hybrid with spin–orbit coupling": 3.573}, "structure_before_relaxing_A": {"symbols": ["O", "O", "O", "O", "O", "O", "O", "O", "O", "O", "O", "O", "Sc", "Sc", "Sc", "Sc", "Bi", "Bi", "Bi", "Bi"], "cell": [[5.601, 0.0, 0.0], [0.0, 5.601, 0.0], [0.0, 0.0, 8.139575]], "positions": [[1.260225, 1.540275, -0.203484], [4.060725, 1.260225, 0.203484], [1.540275, 4.340775, -0.203484], [4.340775, 4.060725, 0.203484], [0.280058, 0.0, 2.034894], [2.520442, 2.8005, 2.034894], [1.260225, 1.540275, 4.273271], [4.060725, 1.260225, 3.866304], [1.540275, 4.340775, 4.273271], [4.340775, 4.060725, 3.866304], [-0.280058, 0.0, 6.104682], [3.080558, 2.8005, 6.104682], [0.0, 0.0, 0.0], [2.8005, 2.8005, 0.0], [0.0, 0.0, 4.069788], [2.8005, 2.8005, 4.069788], [2.8005, 0.0, 2.034894], [0.0, 2.8005, 2.034894], [2.8005, 0.0, 6.104682], [0.0, 2.8005, 6.104682]]}, "structure_after_relaxing_A": {"symbols": ["O", "O", "O", "O", "O", "O", "O", "O", "O", "O", "O", "O", "Sc", "Sc", "Sc", "Sc", "Bi", "Bi", "Bi", "Bi"], "cell": [[5.601, 0.0, 0.0], [0.0, 5.601, 0.0], [0.0, 0.0, 8.169811]], "positions": [[1.051823, 1.729539, 7.713711], [3.852323, 1.070961, 0.456099], [1.748677, 4.530039, 7.713711], [4.549177, 3.871461, 0.456099], [0.62665, 0.161076, 2.042453], [2.17385, 2.961576, 2.042453], [1.051823, 1.729539, 4.541005], [3.852323, 1.070961, 3.628806], [1.748677, 4.530039, 4.541005], [4.549177, 3.871461, 3.628806], [4.97435, -0.161076, 6.127358], [3.42715, 2.639424, 6.127358], [0.0, 0.0, 0.0], [2.8005, 2.8005, 0.0], [-0.0, 0.0, 4.084905], [2.8005, 2.8005, 4.084905], [2.853301, -0.203654, 2.042453], [-0.052801, 2.596846, 2.042453], [2.747699, 0.203654, 6.127358], [0.052801, 3.004154, 6.127358]]}}], "superlattice": {"thicknesses_A": {"BaHf₀.₂₅Ti₀.₇₅O₃": 22.5, "BiScO₃": 26.6}, "atoms_held": [1, 3, 6, 8, 11, 14, 17, 20, 23, 26, 29, 31, 34, 36, 39, 42, 45, 48, 51, 53, 56, 59, 63, 66, 70, 73, 76, 79, 82, 85, 89, 92, 95, 98, 102, 105, 108, 111, 115, 118], "structure_before_relaxing_A": {"symbols": ["O", "O", "O", "O", "O", "O", "O", "O", "O", "O", "O", "O", "O", "O", "O", "O", "O", "O", "O", "O", "O", "O", "O", "O", "O", "O", "O", "O", "O", "O", "O", "O", "O", "Hf", "Hf", "Hf", "Ti", "Ti", "Ti", "Ti", "Ti", "Ti", "Ti", "Ti", "Ba", "Ba", "Ba", "Ba", "Ba", "Ba", "Ba", "Ba", "Ba", "Ba", "Ba", "O", "O", "O", "O", "O", "O", "O", "O", "O", "O", "O", "O", "O", "O", "O", "O", "O", "O", "O", "O", "O", "O", "O", "O", "O", "O", "O", "O", "O", "O", "O", "O", "O", "O", "O", "O", "O", "O", "O", "Sc", "Sc", "Sc", "Sc", "Sc", "Sc", "Sc", "Sc", "Sc", "Sc", "Sc", "Sc", "Sc", "Bi", "Bi", "Bi", "Bi", "Bi", "Bi", "Bi", "Bi", "Bi", "Bi", "Bi", "Bi", "Bi"], "cell": [[5.601, 0.0, 0.0], [-0.0, 5.601, 0.0], [6e-06, -3e-06, 49.086953]], "positions": [[1.442928, 1.443, 49.086946], [1.442925, 1.443002, 8.194563], [1.442927, 1.443001, 16.389133], [4.157989, 1.442911, 8.194565], [4.157991, 1.44291, 16.389135], [1.443013, 4.158088, 5e-06], [1.443015, 4.158087, 8.194575], [1.443017, 4.158086, 16.389145], [4.158079, 4.157996, 8.194577], [4.158081, 4.157995, 16.389147], [5.600996, 1e-06, 2.10921], [5.600998, -0.0, 10.30378], [5.601, -1e-06, 18.49835], [2.800499, 2.800503, 2.084252], [2.800501, 2.800502, 10.278822], [2.800503, 2.800501, 18.473392], [1.399014, 1.39902, 4.097296], [1.399016, 1.399019, 12.291866], [1.399018, 1.399018, 20.486436], [4.201993, 1.399025, 4.097288], [4.201995, 1.399024, 12.291858], [4.201997, 1.399023, 20.486428], [1.399009, 4.201974, 4.097282], [1.399011, 4.201973, 12.291852], [1.399013, 4.201972, 20.486422], [4.201989, 4.201979, 4.097274], [4.201991, 4.201978, 12.291844], [4.201993, 4.201977, 20.486414], [6e-06, 5.600998, 6.08536], [8e-06, 5.600997, 14.27993], [2.800503, 2.800497, 6.110319], [2.800505, 2.800496, 14.304889], [2.800507, 2.800495, 22.499459], [-0.0, -0.0, -0.0], [2e-06, 5.600999, 8.19457], [4e-06, 5.600998, 16.38914], [2.800502, 2.800499, 8.19457], [2.800504, 2.800498, 16.38914], [1e-06, -0.0, 4.097285], [3e-06, -1e-06, 12.291855], [5e-06, 5.600998, 20.486425], [2.800501, 2.8005, 4.097285], [2.800503, 2.800499, 12.291855], [2.800505, 2.800498, 20.486425], [2.800494, 1e-05, 2.090111], [2.800496, 9e-06, 10.284681], [2.800498, 8e-06, 18.479251], [1e-06, 2.800498, 2.090089], [3e-06, 2.800497, 10.284659], [5e-06, 2.800496, 18.479229], [2.800508, 5.600989, 6.104459], [2.80051, 5.600988, 14.299029], [2e-06, 2.800501, 6.104481], [4e-06, 2.8005, 14.299051], [6e-06, 2.800499, 22.493621], [1.051828, 1.729536, 24.12142], [1.051828, 1.729536, 32.291231], [1.051828, 1.729536, 40.461042], [3.852328, 1.070958, 25.033619], [3.852329, 1.070958, 33.20343], [3.852328, 1.070958, 41.373241], [3.852323, 1.070961, 0.456099], [1.748682, 4.530036, 24.12142], [1.748683, 4.530036, 32.291231], [1.748683, 4.530036, 40.461042], [4.549183, 3.871458, 25.033619], [4.549183, 3.871458, 33.20343], [4.549183, 3.871458, 41.373241], [4.549177, 3.871461, 0.456099], [0.626655, 0.161073, 26.619973], [0.626655, 0.161073, 34.789784], [0.626655, 0.161073, 42.959595], [2.173855, 2.961573, 26.619973], [2.173855, 2.961573, 34.789784], [2.173855, 2.961573, 42.959595], [1.051828, 1.729536, 29.118525], [1.051828, 1.729536, 37.288336], [1.051828, 1.729536, 45.458147], [3.852328, 1.070958, 28.206326], [3.852328, 1.070958, 36.376137], [3.852328, 1.070958, 44.545948], [1.748683, 4.530036, 29.118525], [1.748683, 4.530036, 37.288336], [1.748683, 4.530036, 45.458147], [4.549183, 3.871458, 28.206326], [4.549183, 3.871458, 36.376137], [4.549183, 3.871458, 44.545948], [4.974356, 5.439921, 22.535067], [4.974356, 5.439921, 30.704878], [4.974356, 5.439921, 38.874689], [4.974356, 5.439921, 47.0445], [3.427155, 2.639421, 30.704878], [3.427155, 2.639421, 38.874689], [3.427155, 2.639421, 47.0445], [5e-06, 5.600997, 24.57752], [5e-06, 5.600997, 32.747331], [5e-06, -3e-06, 40.917142], [2.800506, 2.800497, 24.57752], [2.800506, 2.800497, 32.747331], [2.800505, 2.800497, 40.917142], [2.8005, 2.8005, 0.0], [5e-06, 5.600997, 28.662425], [5e-06, 5.600997, 36.832236], [5e-06, -3e-06, 45.002047], [2.800506, 2.800497, 28.662425], [2.800506, 2.800497, 36.832236], [2.800506, 2.800497, 45.002047], [2.853306, 5.397343, 26.619973], [2.853306, 5.397343, 34.789784], [2.853306, 5.397343, 42.959595], [5.548204, 2.596843, 26.619973], [5.548205, 2.596843, 34.789784], [5.548205, 2.596843, 42.959595], [2.747704, 0.203651, 22.535067], [2.747704, 0.203651, 30.704878], [2.747704, 0.203651, 38.874689], [2.747704, 0.203651, 47.0445], [0.052806, 3.004151, 30.704878], [0.052806, 3.004151, 38.874689], [0.052806, 3.004151, 47.0445]]}, "structure_after_relaxing_A": {"symbols": ["O", "O", "O", "O", "O", "O", "O", "O", "O", "O", "O", "O", "O", "O", "O", "O", "O", "O", "O", "O", "O", "O", "O", "O", "O", "O", "O", "O", "O", "O", "O", "O", "O", "Hf", "Hf", "Hf", "Ti", "Ti", "Ti", "Ti", "Ti", "Ti", "Ti", "Ti", "Ba", "Ba", "Ba", "Ba", "Ba", "Ba", "Ba", "Ba", "Ba", "Ba", "Ba", "O", "O", "O", "O", "O", "O", "O", "O", "O", "O", "O", "O", "O", "O", "O", "O", "O", "O", "O", "O", "O", "O", "O", "O", "O", "O", "O", "O", "O", "O", "O", "O", "O", "O", "O", "O", "O", "O", "O", "Sc", "Sc", "Sc", "Sc", "Sc", "Sc", "Sc", "Sc", "Sc", "Sc", "Sc", "Sc", "Sc", "Bi", "Bi", "Bi", "Bi", "Bi", "Bi", "Bi", "Bi", "Bi", "Bi", "Bi", "Bi", "Bi"], "cell": [[5.601, 0.0, 0.0], [0.0, 5.601, 0.0], [6e-06, -3e-06, 49.086953]], "positions": [[1.093633, 1.713536, 48.661886], [1.442925, 1.443002, 8.194563], [1.44055, 1.436815, 16.37422], [4.157989, 1.442911, 8.194565], [4.155597, 1.442561, 16.388468], [1.693797, 4.532666, -0.387438], [1.443015, 4.158087, 8.194575], [1.435352, 4.150389, 16.368215], [4.158079, 4.157996, 8.194577], [4.150129, 4.155836, 16.383394], [5.696889, 0.023962, 2.074826], [5.600998, 0.0, 10.30378], [5.602865, -0.025162, 18.486076], [2.719271, 2.815825, 2.162237], [2.800501, 2.800502, 10.278822], [2.761362, 2.794646, 18.456291], [1.423745, 1.403574, 4.150062], [1.399016, 1.399019, 12.291866], [1.333825, 1.359684, 20.494258], [4.203198, 1.424783, 4.096373], [4.201995, 1.399024, 12.291858], [4.161901, 1.368037, 20.405001], [1.374387, 4.214816, 4.148276], [1.399011, 4.201973, 12.291852], [1.360072, 4.180478, 20.515997], [4.221687, 4.238979, 4.092581], [4.201991, 4.201978, 12.291844], [4.146472, 4.153519, 20.437783], [-0.009954, 5.60724, 6.090832], [8e-06, 5.600997, 14.27993], [2.810371, 2.806486, 6.145131], [2.800505, 2.800496, 14.304889], [2.890154, 2.568854, 22.440092], [-0.0478, 0.032813, -0.029135], [2e-06, 5.600999, 8.19457], [-0.002214, 5.598289, 16.388693], [2.800502, 2.800499, 8.19457], [2.794769, 2.80033, 16.361089], [0.004939, -0.079513, 4.123806], [3e-06, 5.600999, 12.291855], [0.06121, 5.646224, 20.47662], [2.779815, 2.713686, 4.101669], [2.800503, 2.800499, 12.291855], [2.863129, 2.858833, 20.42577], [2.807066, -0.043626, 2.15014], [2.800496, 9e-06, 10.284681], [2.80437, 0.00828, 18.478545], [-0.011745, 2.766523, 2.151402], [3e-06, 2.800497, 10.284659], [0.003171, 2.800437, 18.460977], [2.802828, 5.584267, 6.129403], [2.80051, 5.600988, 14.299029], [-0.005974, 2.786593, 6.129348], [4e-06, 2.8005, 14.299051], [0.058273, 2.873909, 22.471067], [1.059597, 1.783775, 24.570302], [1.051828, 1.729536, 32.291231], [1.055539, 1.727501, 40.448732], [3.871523, 1.042318, 24.581262], [3.852329, 1.070958, 33.20343], [3.858691, 1.077397, 41.368545], [3.853843, 1.085483, 0.092794], [1.855366, 4.608362, 24.19224], [1.748683, 4.530036, 32.291231], [1.744881, 4.526612, 40.445241], [4.574652, 3.875383, 25.018249], [4.549183, 3.871458, 33.20343], [4.548954, 3.876151, 41.364775], [4.552921, 3.883143, 0.084303], [0.615361, 0.05964, 26.669591], [0.626655, 0.161073, 34.789784], [0.638629, 0.1684, 42.926765], [2.232258, 3.095453, 26.65674], [2.173855, 2.961573, 34.789784], [2.167269, 2.958143, 42.926238], [1.053837, 1.746817, 29.120075], [1.051828, 1.729536, 37.288336], [1.079384, 1.719238, 45.442179], [3.821449, 1.068018, 28.246628], [3.852328, 1.070958, 36.376137], [3.853788, 1.069985, 44.538058], [1.748229, 4.543325, 29.112584], [1.748683, 4.530036, 37.288336], [1.747448, 4.535269, 45.410413], [4.490939, 3.927716, 28.1692], [4.549183, 3.871458, 36.376137], [4.565295, 3.868426, 44.54386], [5.305403, 5.60567, 22.455507], [4.974223, 5.441781, 30.716295], [4.974356, 5.439921, 38.874689], [5.044562, 5.474057, 46.981405], [3.43867, 2.657828, 30.720707], [3.427155, 2.639421, 38.874689], [3.381972, 2.627322, 46.963527], [0.132159, 5.589712, 24.612907], [5e-06, 5.600997, 32.747331], [5.603802, 5.603177, 40.90011], [2.779875, 2.833234, 24.579479], [2.800506, 2.800497, 32.747331], [2.799331, 2.803774, 40.902212], [2.845013, 2.845156, -0.045083], [-0.025879, 5.617601, 28.678149], [5e-06, 5.600997, 36.832236], [5.642558, 5.608786, 44.948014], [2.839668, 2.805951, 28.708345], [2.800506, 2.800497, 36.832236], [2.774365, 2.820106, 44.950112], [2.843629, 5.332042, 26.635869], [2.853306, 5.397343, 34.789784], [2.864827, 5.407742, 42.952767], [5.644324, 2.628901, 26.563691], [5.548205, 2.596843, 34.789784], [5.541137, 2.601512, 42.938431], [3.06038, 0.293031, 22.62182], [2.748434, 0.203997, 30.692806], [2.747704, 0.203651, 38.874689], [2.789355, 0.287892, 47.02155], [0.07463, 3.00811, 30.717324], [0.052806, 3.004151, 38.874689], [0.002078, 3.037578, 47.012852]]}}, "run_times": ["r²SCAN relaxation of a strained layer in the DFT code, 4 runs (20 atoms): 30 to 61 s each on 16 vCPUs (AMD EPYC, Intel Xeon).", "r²SCAN bands and permittivity of a strained layer in the DFT code, 2 runs (20 atoms): 83 to 109 s each on 16 vCPUs (Intel Xeon).", "r²SCAN, HSE06, dielectric-dependent hybrid and spin–orbit levels of a strained layer in the DFT code, 2 runs (20 atoms): 165 to 233 s each on 16 vCPUs (AMD EPYC, Intel Xeon).", "r²SCAN relaxation of the superlattice (120 atoms): 392 s on 16 vCPUs (Intel Xeon)."]}